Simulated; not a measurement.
{"formula": "Ba2Ni", "space_group": "P4_2/mnm", "property": "orbital make-up of the electronic states", "method": {"name": "r²SCAN, with Löwdin's projections of the states", "program": "our DFT code", "known_error": "In our tests on 61 crystals, our DFT code and VASP agreed within 0.05 eV on a centre and 1 point on a share nine times in ten, but another choice of orbitals often changes a share by 10 to 60% of itself, and typically moves a centre by 0.1 eV, or by 0.3 for an early metal's d and 0.7 for a metal's p."}, "notes": ["Our DFT code projects the states on free atoms' orbitals, made orthogonal by Löwdin's method, and our own script averages over energy, so counts and shares are approximate.", "A shell's centre is the mean energy of the middle 80% of its filled states, over all its element's atoms, and its marks are the means around their 10% and 90% points. Its count includes its share of the bonds, so a formally empty shell has one too.", "Energies are from the Fermi level, and states are counted down to −12 eV, or −17 for Ba 5p. A shell may have gaps between its marks, so its centre is a mean and needn't be a level. Weight in a distant band can pull a mark far out, and the centre too.", "Densities of states are of both spins, and are converged to about 5%, except beside narrow peaks and in dips. Those at the Fermi level are averaged over about 0.1 eV, so beside a steep edge they take in its tail.", "The rest of the states lies in shells that aren't named, such as most elements' outer s, or in no orbital, as between the atoms. Most metals' empty p shells aren't projected on, so their neighbours' counts and shares take in part of that weight.", "The empty d shell of Ba is projected on for the shares, and not for the counts.", "The d shell of Ba is wide enough to take in part of the neighbours' states, so its weight at the Fermi level can be too high.", "These states are calculated without spin–orbit coupling, which would split Ba 5p."], "structure": {"cell": {"a": 7.384, "c": 4.567}, "sites": [["Ba", "4f", 0.3004, 0.3004, 0], ["Ni", "2a", 0, 0, 0]], "relaxed_in": "r²SCAN", "starting_structure": "a calculated one from the Open Quantum Materials Database"}, "values": {"filled_shells": {"Ba 5p": {"electrons_per_atom": 6.0, "centre_eV": -14.06, "lower_mark_eV": -14.3, "upper_mark_eV": -13.9}, "Ni 3d": {"electrons_per_atom": 9.2, "centre_eV": -1.26, "lower_mark_eV": -1.5, "upper_mark_eV": -1.1}}, "states_at_the_fermi_level_per_eV_per_atom": 0.39, "mean_states_per_eV_per_atom_in_ranges_from_the_fermi_level": {"−1.5 to 0 eV": 2.57, "−0.3 to 0 eV": 0.41, "0 to 0.3 eV": 0.44, "0 to 1.5 eV": 1.3}, "shares_at_the_fermi_level_percent": {"Ba 5d": 62, "Ni 3d": 9, "the rest": 29}, "states_at_the_fermi_level_per_eV_per_atom_of_its_element": {"Ba 5d": 0.36, "Ni 3d": 0.1}}, "ground_state": {"method": "r²SCAN", "program": "our DFT code", "energy_above_hull_meV_per_atom": 100, "magnetic_order": "none"}, "notes_on_the_results": {"notes": ["Within 1.5 eV of the Fermi level the density of states, per eV and atom and averaged over about 0.1 eV, is highest (8.41) at −1.20 eV. It stays above half of that from −1.48 to −1.07 eV. Within 1.5 eV of the Fermi level it is lowest (0.27) at −0.90 eV.", "The remaining notes are on the crystal's structure and ground state.", "Another structure of this formula, one from Alexandria in space group C2/m, lies 70 meV per atom below the crystal."]}, "run_times": {"this_property": ["Our DFT code, r²SCAN single point with density of states, 2 runs (6 atoms, 200 k-points, 1,215-point k-mesh for the density of states): 67 to 74 s each on 4 vCPUs (Intel Xeon).", "Of these, the runs added for the analysis of the shells (methods run: r²SCAN) used 4.9 vCPU-minutes.", "Of these, the runs added for the analysis of the Fermi level (methods run: r²SCAN) used 4.5 vCPU-minutes.", "A calculation may also rest on runs that weren't added for it."]}}